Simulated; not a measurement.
{"formula": "MgAs4", "space_group": "P4_12_12", "property": "point defect", "of": {"defect": "Mg vacancy"}, "method": {"name": "HSE06 supercell at one k-point, with the atoms held where r²SCAN left them after a search in PBEsol, and corrected for its size", "program": "VASP 6.6.1, with our DFT code for the band gap and the permittivities, and pydefect 0.10.1 for the correction"}, "notes": ["Charges from +2 to −2 were calculated, in a supercell of 80 atoms whose images lie 10.9 Å apart. There, at one mean-value k-point, away from Γ, VASP relaxed 13 defect structures with PBEsol, and then, with r²SCAN, the best at each charge that the defect held. A relaxation stops, often at its first step in the second functional, once it is predicted to gain under 4 meV more in the first or 8 meV in the second, and that gain is counted. One that runs out of steps may have up to 50 meV left. The size correction (after Kumagai and Oba) uses a static permittivity of 12.5 to 15.4 by axis.", "The remaining notes are on the crystal's structure and ground state.", "The gap in r²SCAN is typically 20 to 30% too narrow, by our tests."], "caution": "Some of these results are doubtful; see the notes after them.", "structure": {"cell": {"a": 5.435, "c": 15.895}, "sites": [["Mg", "4a", 0.1974, 0.1974, 0], ["As", "8b", 0.0205, 0.9007, 0.1251], ["As", "8b", 0.0692, 0.676, 0.7975]], "relaxed_in": "r²SCAN", "starting_structure": "a measured one from the Crystallography Open Database"}, "values": {"host_band_gap_eV": 1.47, "stable_charges": [0, -1, -2], "further_charges_may_be_stable": true, "transition_levels": [{"charges": "0/-1", "above_valence_band_eV": null, "below_conduction_band_eV": null}, {"charges": "-1/-2", "above_valence_band_eV": null, "below_conduction_band_eV": null}]}, "ground_state": {"method": "r²SCAN", "program": "our DFT code", "energy_above_hull_meV_per_atom": 0, "magnetic_order": "none"}, "notes_on_the_results": {"notes": ["VASP then ran HSE06 on three of the defect's structures and on the perfect cell, with the atoms held. Those are the states that were stable in r²SCAN or might become so, and the hybrid hasn't tested any other charge. The valence-band top is the perfect cell's highest level, moved by r²SCAN's step from its k-point to the true top, and the gap of 1.5 eV is HSE06's by our DFT code.", "A carrier is widely spread in the hybrid. In so small a cell its exchange with itself and the size correction then make its level too deep, so that isn't settled. In our tests such acceptors came out 0.15 to 0.35 eV deeper than measured.", "As the Fermi level rises through the gap, the defect's charge goes from 0 to −1, then −2. (0/−1) isn't settled, and came out 0.26 eV above the valence-band top and 1.22 eV below the conduction-band bottom. (−1/−2) isn't settled, and came out 0.61 eV above the valence-band top and 0.86 eV below the conduction-band bottom. No positive state was found to be stable in the gap.", "Counting from the valence-band top, the study from r²SCAN's energies, in the same gap, has (0/−1) at 0.16 eV; (−1/−2) at 0.49 eV. Not all of that study's levels are settled.", "At a charge of 0, its 6 nearest As (at first 2.73 to 2.96 Å away) move about 0.1 Å inwards. At a charge of −1, with one unpaired electron and 64% of the atoms' spin on four As, its 6 nearest As (at first 2.73 to 2.96 Å away) move about 0.1 Å inwards. At a charge of −2, its 6 nearest As (at first 2.73 to 2.96 Å away) move about 0.1 Å inwards.", "At a charge of 0 and −1 a carrier has a wide orbital, which in so small a cell gains up to 0.07 eV too much by exchange with itself, so it may be bound that much less.", "The study in r²SCAN has these doubts, which the hybrid hasn't tested. Two or more of the vacancy's holes can bond the anions around it in many ways, and the search began from few of those. In our tests on cations' vacancies a wider one lowered some states by over 1 eV, and changed the stable charges of 25 of 38, mostly by adding a positive one low in the gap. So at the charges that hold that many holes the energy may be too high, and a stable charge or a level may be missing or wrong."], "on_the_method": {"known_error": "This sort of defect wasn't checked systematically, but donors' levels deeper than 0.1 eV were 0.3 eV from measured ones on average, and anion vacancies' 0.5 eV."}}, "run_times": {"this_property": ["Our DFT code, r²SCAN single point (20 atoms, 18 k-points): 17 s on 4 vCPUs (Intel Xeon).", "Our DFT code, HSE06 single point with band energies (20 atoms, 36 k-points, bands at 3 k-points): 4.5 min on 16 vCPUs (Intel Xeon).", "Our DFT code, r²SCAN single point with band energies (20 atoms, 36 k-points, bands at 4 k-points): 36 s on 4 vCPUs (Intel Xeon).", "Our DFT code, r²SCAN DFPT Γ-point phonons, permittivity and Born charges with their ground state (20 atoms, 50 k-points, further k-points of its own for the field's response): 3.2 min on 16 vCPUs (AMD EPYC).", "pydefect, finite-size charge corrections, 14 runs: 1 to 3 s each on 4 vCPUs (AMD EPYC), summing to 31 s.", "Its runs, timed or not, include those on the perfect crystal, and the semilocal search for the defect's structures."]}}